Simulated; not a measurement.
{"material": "amorphous SiO₂/largely crystalline HfO₂ with an oxide layer of Hg, at 10.9×10¹⁴ cations/cm²", "family": "thinner and thicker dipole layers between amorphous silica and largely crystalline hafnia", "design": {"dopant": "Hg", "codopant": null, "share": 50, "cations": 12}, "added_cations_1e14_per_cm2": {"Hg": 10.88}, "method": "Learned potentials made this structure. NEP89 quenched the two films, and PET-MAD relaxed them, and then, with every mass set to 25 u, melted the middle of the stack at 5000 K, held it at 3200 K for 4.5 ps, cooled it to 1400 K in 9 ps and then to 100 K, and relaxed it. r²SCAN at 500 eV (PAW, Γ point, dipole correction) then relaxed it for up to 12 steps, towards 0.12 eV/Å. Atoms tagged 0 stayed where the potentials put them, and those tagged 2 moved as one body. The undoped stacks' and crystalline oxides' values were calculated beforehand in the DFT code, with the same PAW files. A threshold shift is the vacuum step of a blank, which is the same stack with a layer of HfO₂, less this stack's. The blank's layer has as many cations as this one. What HSE06 adds to the blank is taken from a blank with eight. No cell was tested for whether bonds still join the silica to the hafnia.", "check_against_measurements": "At this dose the method failed its check. With La, Al and Y, mean shifts from the blank were 0.37 V off, where predicting no shift gives 0.29, though the three came out in the measured order. From the stack with no layer, which wasn't the check's zero, they were 0.20 V off. The measured values were interpolated or scaled from other doses, and the other elements and quantities are unchecked at this one. No measured shift was compared for Hg.", "limits": "There is no silicon channel, gate metal or fixed charge, and the layer was put at the interface by hand. The potentials have no explicit long-range electrostatics. PET-MAD's energies favour large dipoles more than r²SCAN's do, so it probably exaggerates differences between layers. The slab's free faces can set its gap. The melt's height is fixed by an assumed volume for each oxide, which the added thickness mostly repeats.", "note": "This is one small glass. Its step scatters from glass to glass by 0.6 to 1.2 V, depending on the layer, so only the mean of many is a prediction. A state's shares are as the DFT code divides it among the atoms, and another division would give other shares.", "zero_of_the_shifts": "The blank only adds HfO₂ to HfO₂, which should shift nothing, yet its vacuum step lies 0.41 ± 0.05 V from that of the stack with no layer, for an unknown cause. So the zero of these shifts is unsure by about that much, and those from the blank were mostly more negative than the measured ones.", "r2SCAN": {"vacuum_step_hafnia_less_silica_eV": -0.625, "slab_gap_eV": 1.968, "highest_filled_state_shares": {"Si": 0.0, "O": 0.95, "Hf": 0.05, "Hg": 0.0}, "lowest_empty_state_shares": {"Si": 0.0, "O": 0.53, "Hf": 0.05, "Hg": 0.42}, "threshold_shift_V": -1.137, "largest_force_left_eV_per_angstrom": 0.04, "dopants": {"Hg": {"effective_coordination_number": 2.34, "oxygen_bond_angstrom": 2.125, "share_of_its_oxygens_on_Si": 0.14, "share_of_its_oxygens_on_Hf": 0.81}}, "Si_O_Si_bridges": 46, "oxygens_on_one_Si": 4, "O_O_bonds": 1}, "structure_from_the_learned_potentials": {"cell_angstrom": [10.5, 10.5, 30.0], "elements": "Si O O Si O O O O O O O O O O Si O O O O Si O Si O Si O O O Si O O Si O Si Si O O O O O Si O O Si Si Si Si Si O O O O O O Si Si O O O Si Si Si Si O O O O O O Si Si O O O O Hf O O Hf Hf O O Hf O O O O O Hf Hf O O Hf Hf O O Hf O O O O O Hf O O O Hf Hf Hf O O Hf O O O Hf O O O O O O O O Hf O Hf Hf Hf Hf O O O O O O O O Hf Hf Hf Hf O O O O O O O O O Hg Hg Hg Hg Hg Hg O O Hg O Hg Hg Hg Hg Hg O O O", "tags": "100111110011010010000000101011011001100100010100000110010011110011111001221221222221111112221121211121212221121212221122112211212111221212221111111111111111111111111111", "positions_angstrom": [[5.476, 4.934, 9.704], [6.033, 1.217, 6.168], [3.886, 8.082, 8.484], [3.207, 3.075, 10.992], [0.761, 8.923, 11.703], [0.33, 6.417, 11.791], [10.471, 0.225, 9.744], [6.716, 3.931, 9.923], [4.447, 2.524, 7.894], [1.002, 2.716, 5.131], [4.06, 1.996, 11.866], [7.902, 2.045, 11.188], [8.086, 0.843, 7.854], [1.606, 7.693, 9.681], [3.244, 1.565, 8.424], [6.092, 9.52, 7.7], [2.035, 3.753, 11.893], [9.304, 9.105, 7.902], [6.905, 5.936, 5.896], [1.547, 9.244, 5.735], [5.449, 5.414, 8.147], [9.769, 4.477, 8.364], [0.288, 3.91, 7.263], [2.596, 6.413, 5.858], [6.739, 0.082, 12.278], [10.462, 9.365, 5.456], [8.066, 10.083, 10.129], [6.982, 0.121, 6.87], [5.76, 6.204, 10.661], [4.123, 4.239, 10.306], [2.14, 1.703, 5.746], [8.321, 6.852, 10.977], [6.856, 6.723, 11.752], [4.805, 9.402, 8.671], [7.857, 9.764, 5.802], [9.06, 3.22, 9.096], [6.994, 5.842, 13.084], [8.753, 5.523, 7.673], [1.642, 5.239, 5.26], [3.275, 0.808, 12.68], [5.622, 3.816, 5.995], [9.032, 7.354, 5.839], [8.516, 5.862, 6.109], [8.085, 0.488, 11.472], [4.952, 2.414, 6.344], [0.423, 10.451, 11.354], [9.152, 8.893, 6.267], [4.192, 6.049, 5.838], [2.104, 0.169, 5.194], [2.278, 7.878, 5.153], [9.487, 4.816, 5.248], [2.645, 2.137, 9.787], [2.851, 7.21, 12.05], [5.515, 5.344, 6.511], [2.284, 7.912, 8.235], [5.285, 9.575, 10.194], [2.138, 6.531, 7.413], [2.01, 1.713, 7.382], [9.056, 10.382, 8.873], [1.464, 7.511, 11.304], [9.596, 5.821, 10.941], [8.144, 3.408, 10.425], [3.814, 0.082, 8.262], [1.738, 9.137, 7.338], [10.33, 5.445, 9.537], [1.732, 0.716, 12.019], [6.198, 8.143, 12.228], [4.163, 9.95, 12.507], [5.551, 9.54, 11.777], [0.465, 4.179, 5.673], [3.65, 2.209, 5.396], [8.959, 4.393, 11.444], [7.248, 10.138, 24.803], [2.001, 3.127, 24.82], [6.123, 0.483, 17.53], [2.001, 10.132, 24.808], [4.444, 6.624, 24.869], [7.325, 8.137, 20.495], [5.873, 3.127, 23.329], [9.688, 3.131, 24.866], [7.248, 3.134, 24.796], [0.628, 10.132, 23.336], [9.69, 6.634, 24.86], [3.258, 1.252, 14.224], [2.737, 3.148, 16.131], [3.046, 1.372, 19.936], [4.333, 4.095, 14.138], [0.837, 8.541, 20.387], [0.946, 1.409, 20.082], [2.0, 6.634, 24.819], [4.444, 3.122, 24.864], [0.63, 3.134, 23.345], [6.762, 4.992, 20.542], [0.511, 3.124, 21.143], [10.013, 4.882, 23.051], [4.498, 2.732, 19.312], [2.037, 8.38, 22.856], [6.191, 1.446, 19.337], [9.405, 8.499, 17.085], [0.867, 10.228, 21.314], [7.285, 8.382, 22.851], [6.476, 5.242, 17.113], [10.011, 8.383, 23.045], [8.33, 3.562, 20.508], [2.04, 4.884, 22.863], [8.543, 8.382, 24.433], [3.292, 1.375, 24.442], [9.119, 9.973, 18.433], [6.716, 6.657, 18.882], [7.286, 4.89, 22.847], [7.548, 1.713, 20.762], [4.444, 10.124, 24.867], [6.434, 3.559, 15.951], [9.69, 10.132, 24.859], [8.54, 1.382, 24.43], [7.284, 1.383, 22.845], [4.419, 9.712, 17.632], [8.425, 6.152, 20.667], [10.012, 1.385, 23.046], [4.757, 1.375, 23.045], [6.19, 9.911, 21.204], [1.244, 5.636, 16.325], [4.762, 4.878, 23.054], [3.292, 8.374, 24.442], [2.848, 8.12, 19.974], [4.461, 2.535, 15.336], [8.54, 4.882, 24.434], [1.195, 3.689, 17.161], [5.874, 10.128, 23.334], [5.819, 3.175, 21.182], [8.12, 0.735, 17.21], [9.193, 0.934, 20.022], [2.037, 1.387, 22.857], [4.76, 8.376, 23.051], [8.25, 5.679, 16.429], [7.25, 6.633, 24.812], [0.619, 6.547, 21.132], [0.631, 6.633, 23.342], [5.879, 6.628, 23.339], [3.296, 4.875, 24.447], [10.026, 4.854, 20.603], [0.011, 3.077, 15.426], [5.906, 4.252, 18.807], [9.242, 8.601, 20.117], [5.838, 6.685, 21.245], [4.704, 1.999, 17.411], [0.691, 9.867, 18.845], [5.894, 0.776, 15.482], [0.682, 2.154, 18.294], [9.555, 0.358, 12.184], [8.435, 3.164, 15.592], [4.101, 9.973, 20.487], [3.166, 6.056, 16.203], [2.555, 9.685, 16.508], [7.451, 10.132, 14.798], [3.201, 6.196, 20.96], [5.142, 6.432, 16.282], [7.124, 9.392, 18.8], [8.139, 6.907, 14.581], [8.966, 8.902, 14.218], [10.01, 6.698, 17.762], [5.067, 7.859, 18.3], [0.328, 9.246, 15.253], [3.651, 5.635, 13.044], [1.094, 3.298, 13.658], [0.038, 4.89, 18.674], [3.081, 4.197, 19.965], [3.034, 4.056, 18.492]]}, "structure_after_r2SCAN": {"cell_angstrom": [10.5, 10.5, 30.0], "elements": "Si O O Si O O O O O O O O O O Si O O O O Si O Si O Si O O O Si O O Si O Si Si O O O O O Si O O Si Si Si Si Si O O O O O O Si Si O O O Si Si Si Si O O O O O O Si Si O O O O Hf O O Hf Hf O O Hf O O O O O Hf Hf O O Hf Hf O O Hf O O O O O Hf O O O Hf Hf Hf O O Hf O O O Hf O O O O O O O O Hf O Hf Hf Hf Hf O O O O O O O O Hf Hf Hf Hf O O O O O O O O O Hg Hg Hg Hg Hg Hg O O Hg O Hg Hg Hg Hg Hg O O O", "tags": "100111110011010010000000101011011001100100010100000110010011110011111001221221222221111112221121211121212221121212221122112211212111221212221111111111111111111111111111", "positions_angstrom": [[5.451, 4.973, 9.707], [6.033, 1.217, 6.168], [3.886, 8.082, 8.484], [3.16, 3.12, 10.957], [0.54, 8.967, 11.617], [0.279, 6.457, 11.779], [10.44, 0.307, 9.672], [6.713, 4.009, 9.93], [4.447, 2.524, 7.894], [1.002, 2.716, 5.131], [3.997, 2.036, 11.843], [7.807, 2.069, 11.124], [8.086, 0.843, 7.854], [1.542, 7.738, 9.649], [3.244, 1.565, 8.424], [6.092, 9.52, 7.7], [1.93, 3.806, 11.751], [9.304, 9.105, 7.902], [6.905, 5.936, 5.896], [1.547, 9.244, 5.735], [5.449, 5.414, 8.147], [9.769, 4.477, 8.364], [0.288, 3.91, 7.263], [2.596, 6.413, 5.858], [6.685, 0.132, 12.204], [10.462, 9.365, 5.456], [8.072, 10.071, 10.118], [6.982, 0.121, 6.87], [5.695, 6.257, 10.656], [4.098, 4.268, 10.276], [2.14, 1.703, 5.746], [8.269, 6.848, 10.918], [6.817, 6.749, 11.737], [4.805, 9.402, 8.671], [7.857, 9.764, 5.802], [9.042, 3.23, 9.09], [7.012, 5.886, 13.063], [8.753, 5.523, 7.673], [1.642, 5.239, 5.26], [3.19, 0.848, 12.624], [5.622, 3.816, 5.995], [9.032, 7.354, 5.839], [8.516, 5.862, 6.109], [8.046, 0.526, 11.424], [4.952, 2.414, 6.344], [0.356, 10.52, 11.272], [9.152, 8.893, 6.267], [4.192, 6.049, 5.838], [2.104, 0.169, 5.194], [2.278, 7.878, 5.153], [9.487, 4.816, 5.248], [2.63, 2.154, 9.763], [2.735, 7.441, 12.028], [5.515, 5.344, 6.511], [2.284, 7.912, 8.235], [5.252, 9.591, 10.194], [2.138, 6.531, 7.413], [2.01, 1.713, 7.382], [9.043, 10.39, 8.852], [1.342, 7.605, 11.263], [9.557, 5.836, 10.924], [8.121, 3.44, 10.412], [3.814, 0.082, 8.262], [1.738, 9.137, 7.338], [10.321, 5.446, 9.539], [1.713, 0.69, 11.881], [6.149, 8.173, 12.223], [4.138, 10.015, 12.533], [5.5, 9.569, 11.772], [0.465, 4.179, 5.673], [3.65, 2.209, 5.396], [8.958, 4.396, 11.447], [6.747, 10.569, 24.446], [1.499, 3.558, 24.463], [5.749, 0.832, 17.28], [1.499, 10.563, 24.451], [3.942, 7.055, 24.512], [6.868, 8.555, 20.184], [5.371, 3.558, 22.972], [9.186, 3.562, 24.509], [6.746, 3.566, 24.439], [0.126, 10.564, 22.979], [9.188, 7.065, 24.503], [2.996, 1.348, 14.135], [2.387, 3.571, 15.753], [2.62, 1.734, 19.618], [4.206, 4.205, 13.774], [0.376, 8.955, 20.086], [0.536, 1.835, 19.776], [1.499, 7.065, 24.462], [3.942, 3.553, 24.507], [0.128, 3.565, 22.988], [6.293, 5.417, 20.197], [0.041, 3.55, 20.797], [9.512, 5.313, 22.694], [4.064, 3.087, 19.025], [1.535, 8.811, 22.5], [5.814, 1.881, 19.012], [8.986, 8.846, 16.816], [0.393, 10.661, 20.973], [6.783, 8.813, 22.494], [6.07, 5.541, 16.79], [9.51, 8.814, 22.688], [7.869, 4.001, 20.152], [1.538, 5.316, 22.506], [8.041, 8.814, 24.076], [2.791, 1.806, 24.085], [8.723, 10.367, 18.144], [6.299, 7.012, 18.51], [6.785, 5.321, 22.49], [7.136, 2.152, 20.44], [3.942, 10.556, 24.51], [6.09, 3.77, 15.762], [9.188, 10.564, 24.502], [8.038, 1.813, 24.073], [6.782, 1.814, 22.488], [4.016, 10.056, 17.361], [7.956, 6.579, 20.329], [9.51, 1.816, 22.689], [4.255, 1.806, 22.688], [5.706, 10.328, 20.846], [0.828, 6.028, 15.985], [4.26, 5.31, 22.697], [2.791, 8.805, 24.085], [2.349, 8.497, 19.61], [4.14, 2.782, 15.108], [8.038, 5.313, 24.077], [0.828, 4.065, 16.834], [5.372, 10.559, 22.977], [5.348, 3.59, 20.834], [7.748, 1.119, 16.899], [8.763, 1.367, 19.679], [1.535, 1.818, 22.5], [4.259, 8.807, 22.694], [7.912, 5.897, 16.253], [6.748, 7.064, 24.456], [0.144, 6.963, 20.792], [0.129, 7.064, 22.985], [5.377, 7.06, 22.982], [2.794, 5.306, 24.09], [9.561, 5.275, 20.265], [-0.358, 3.405, 15.129], [5.434, 4.631, 18.473], [8.782, 9.04, 19.836], [5.365, 7.118, 20.877], [4.241, 2.283, 17.143], [0.268, 10.266, 18.527], [5.552, 1.031, 15.236], [0.308, 2.552, 17.965], [9.53, 0.505, 12.119], [8.082, 3.444, 15.325], [3.636, 10.26, 20.115], [2.76, 6.409, 15.878], [2.19, 10.062, 16.238], [7.126, 10.353, 14.683], [2.666, 6.559, 20.548], [4.751, 6.69, 15.879], [6.688, 9.775, 18.453], [8.028, 7.2, 14.522], [8.638, 9.176, 13.986], [9.638, 7.077, 17.513], [4.707, 8.199, 17.89], [-0.014, 9.598, 15.007], [3.527, 5.823, 12.892], [0.832, 3.518, 13.438], [-0.321, 5.265, 18.365], [2.627, 4.558, 19.626], [2.636, 4.438, 18.152]]}, "run_times": ["melt and quench of 2 cells with the learned potential PET-MAD, 64 runs (168 atoms): 2,185 to 7,542 s each on 4 vCPUs (AMD EPYC, Intel Xeon).", "r²SCAN relaxation, 117 runs (168 atoms): 182 to 1,627 s each on 16 vCPUs (AMD EPYC, Intel Xeon).", "HSE06 single point, 3 runs (168 atoms): 560 to 1,955 s each on 16 vCPUs (AMD EPYC, Intel Xeon)."]}